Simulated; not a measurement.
{"formula": "NiIr", "space_group": "Pnma", "property": "plasma frequency and Fermi velocity", "method": {"name": "r²SCAN", "program": "The DFT code and BoltzTraP2 26.3.1", "known_error": "In our tests on 28 metals, its plasma frequencies missed the measured ones by 13% in the median and were mostly too high, most of all in the magnets Fe and FeSn, at 1.7 and 2.6 times the measured."}, "notes": ["BoltzTraP2 interpolated the bands from 2277 irreducible k-points. The sums over the Fermi surface are at 300 K, without spin–orbit coupling. The plasma frequency is Drude's, unscreened. All electrons are taken to have one mean free path λ, which isn't calculated. Correlations that make electrons heavier are left out.", "These are the figures of the magnetic order that is given, and can change much with that order."], "caution": "The crystal's structure or ground state is in some doubt; see the notes after the results.", "structure": {"cell": {"a": 4.527, "b": 4.272, "c": 5.15}, "sites": [["Ni", "4c", 0.0863, 0.25, 0.128], ["Ir", "4c", 0.0891, 0.25, 0.6281]], "relaxed_in": "r²SCAN", "starting_structure": "a calculated one from the Alexandria database"}, "values": {"plasma_frequency_eV": 4.16, "rms_fermi_velocity_1e5_m_per_s": 2.64, "resistivity_times_mean_free_path_1e-16_ohm_m2": 8.48, "lowest_plasma_frequency_eV": 3.11, "highest_plasma_frequency_eV": 4.85, "resistivity_times_mean_free_path_along_best_axis_1e-16_ohm_m2": 6.53, "resistivity_times_mean_free_path_along_worst_axis_1e-16_ohm_m2": 13.3, "spin_polarisation_of_current_percent": 4}, "ground_state": {"method": "r²SCAN", "program": "dft", "energy_above_hull_meV_per_atom": 64, "magnetic_order": "ferromagnetic", "kind_of_order_is_decided_in_this_method": false}, "notes_on_the_results": {"notes": ["The plasma frequency is 4.85 eV along b, 4.33 along c and 3.11 along a, with a root mean square of 4.16.", "The resistivity times λ is 6.53 × 10⁻¹⁶ Ω m² along b, 7.97 along c and 13.3 along a, with a harmonic mean of 8.48.", "The mean plasma frequency is 3.01 eV for the majority spin and 2.88 eV for the minority spin, which add in squares. In these sums the two spins have 0.51 and 0.67 states per eV and atom, with root-mean-square velocities of 2.91 and 2.42 × 10⁵ m/s. With one relaxation time, the current's spin polarisation is 4%, in favour of the majority spin.", "The remaining notes are on the crystal's structure and ground state.", "The crystal lies 64 meV per atom above another structure of this formula, one from Alexandria in space group I4_1/amd.", "The magnetic order is undecided, since the lowest states are too close to rank with confidence. DFT often gives a metal weak moments that the real one lacks, so this one's may not be real.", "Spin–orbit coupling takes the ground state's largest spin moment from 0.34 to 0.21 μB."]}, "run_times": {"this_property": ["r²SCAN single point with band energies, 12 runs (8 atoms, 864 k-points, spin-polarised): from 17 s (bands at 330 k-points) to 27 s (bands at 320 k-points) on 16 vCPUs (AMD EPYC), summing to 4.2 min.", "BoltzTraP2, band interpolation and Boltzmann transport, 4 runs (8 atoms, 20 bands): from 9 s (330 irreducible k-points) to 41 s (2,277 irreducible k-points) on 4 vCPUs (AMD EPYC), summing to 77 s.", "Together these used 73 vCPU-minutes."]}}